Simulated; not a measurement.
{"formula": "RbNp2Cl11", "space_group": "Ibam", "property": "magnetic ground state among collinear orders", "method": {"name": "r²SCAN+U (U = 1 eV on Np)", "program": "dft", "known_error": "Our tests don't give its error for the magnetic order of a compound of Np or Pu, and it can choose the wrong order, or give one to a crystal that really has none."}, "notes": ["The moments are spins alone, and a site's is that within a sphere whose radius is about 0.4 of its atom's shortest bond.", "A label such as Cl2 counts that element's sites, in the structure's order.", "The values with spin–orbit coupling rest on a further run, with no atom moved and the spins started along c. All the others leave it out. A small change in an actinide's spin doesn't show that the coupling matters little.", "The moments on neptunium are the spins alone, without the orbital moment, which opposes the spin and is usually as large or larger. The real moments on neptunium, and their order, may be quite different, or they may vanish."], "caution": "Some of these results are doubtful; see the notes after them.", "structure": {"cell": {"a": 12.218, "b": 12.43, "c": 13.773}, "sites": [["Rb", "4a", 0, 0, 0.25], ["Np", "8j", 0.1516, 0.3395, 0], ["Cl", "4d", 0.5, 0, 0], ["Cl", "8j", 0.2121, 0.6932, 0], ["Cl", "16k", 0.0447, 0.2412, 0.1275], ["Cl", "16k", 0.2447, 0.0612, 0.3714]], "relaxed_in": "r²SCAN+U (U = 1 eV on Np)", "starting_structure": "a calculated one from the Alexandria database"}, "values": {"magnetic_order": "antiferromagnetic", "kind_of_order_is_decided_in_this_method": true, "net_moment_μB_per_formula_unit": 0.0, "site_moments_μB": {"Np": [2.2, -2.2], "Cl2": [0.04, -0.04], "Cl3": [0.08, -0.08], "Cl4": [0.08, -0.08]}, "with_spin_orbit": {"sizes_of_spin_moments_μB": {"Np": 2.03}}, "without_it_on_the_same_k_points": {"sizes_of_spin_moments_μB": {"Np": 2.2}}, "list_of_orders": [{"order": "spins opposed in none of the Np–Np pairs at 5.44 Å, none at 6.50 Å and all at 7.63 Å", "energy_meV_per_magnetic_atom": -1.4}, {"order": "the ground state's order (spins opposed in none of the Np–Np pairs at 5.44 Å, all at 6.50 Å and none at 7.63 Å)", "energy_meV_per_magnetic_atom": -1.3}, {"order": "spins opposed in half of the Np–Np pairs at 5.44 Å, half at 6.50 Å and half at 7.63 Å", "energy_meV_per_magnetic_atom": -0.4}, {"order": "spins opposed in all of the Np–Np pairs at 5.44 Å, all at 6.50 Å and none at 7.63 Å", "energy_meV_per_magnetic_atom": -0.4}, {"order": "parallel spins", "energy_meV_per_magnetic_atom": 0}]}, "ground_state": {"method": "r²SCAN+U", "program": "dft", "energy_above_hull_meV_per_atom": 64}, "notes_on_the_results": {"notes": ["By their coarse meshes of k-points, the list's energies can be several meV off.", "Spins are parallel out to 5.44 Å, and opposed in all of the Np–Np pairs at 6.50 Å and in all at 6.66 Å. The spins form (101) layers 1.8 to 2.8 Å apart, two up and two down. The pairs that Cl bridges at over 140° are Np–Cl–Np at 5.44 Å (180°), all parallel.", "This is the lowest state found from ten collinear starts. The list's distances and energies, per Np, are from rougher runs with fewer k-points, on the structure relaxed from parallel spins. With the full k-points, and relaxed only where that promised a gain, this state lies 1.3 meV per Np below parallel spins. Relaxing this order promised next to no gain, so its structure is the one to which the parallel start relaxed. The order that is lowest in the list has no final run to set against this one, so the pattern of the opposed spins is in doubt. The list leaves out further states, from −0.2 up.", "The electrons with a U may settle in several states, and this is the lowest that a search found in this cell."]}}